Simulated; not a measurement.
{"formula": "SbAsO3", "space_group": "P2_1/c", "property": "point defect", "of": {"defect": "Sn on Sb's site"}, "method": {"name": "r²SCAN+rVV10 supercell at one k-point, searched from several starting structures in PBEsol, relaxed in VASP, given its energies by single points in our DFT code, corrected for its size, and set against HSE06's band edges", "program": "VASP 6.6.1 for the supercells' structures, with our DFT code for their energies, our DFT code for the band edges and the permittivity, and pydefect 0.10.1 for the correction", "known_error": "Twenty donors' levels were 0.15 eV from measured ones on average, but the seven deeper than 0.1 eV were 0.4 off and the worst 1.4; formation energies were 0.5 eV off for Schottky and Frenkel pairs, nearly all in halides, and a like calculation of neutral oxygen vacancies was 0.8 eV off. All those tests but the oxygen vacancies' had VASP's energies for the supercells, and not our DFT code's. The cells weren't relaxed again in our DFT code, which would usually change the energies only slightly. A capture's relaxation and emission peak are more sensitive to that."}, "notes": ["Charges from +1 to −1 were calculated, in a supercell of 80 atoms whose images lie 10.2 Å apart. There, at one mean-value k-point, away from Γ, VASP relaxed eight defect structures with PBEsol, and then, with r²SCAN+rVV10, the best at each charge that the defect held. A relaxation stops, often at its first step in the second functional, once it is predicted to gain under 4 meV more in the first or 8 meV in the second, and that gain is counted. One that runs out of steps may have up to 50 meV left. The size correction (after Kumagai and Oba) uses a static permittivity of 7.3 to 11.3 by axis.", "The remaining notes are on the crystal's structure and ground state.", "The gap in r²SCAN+rVV10 is typically 20 to 30% too narrow, by our tests."], "caution": "Some of these results are doubtful; see the notes after them.", "structure": {"cell": {"a": 4.553, "b": 13, "c": 6.735, "beta": 127.26}, "sites": [["Sb", "4e", 0.1846, 0.1444, 0.1772], ["As", "4e", 0.2801, 0.094, 0.7442], ["O", "4e", 0.0162, 0.5935, 0.6658], ["O", "4e", 0.1369, 0.2102, 0.5687], ["O", "4e", 0.3452, 0.6396, 0.4526]], "relaxed_in": "r²SCAN+rVV10", "starting_structure": "a measured one from the Crystallography Open Database"}, "values": {"host_band_gap_eV": 4.5, "stable_charges": [1, 0, -1], "transition_levels": [{"charges": "+1/0", "above_valence_band_eV": 1.17, "below_conduction_band_eV": 3.33}, {"charges": "0/-1", "above_valence_band_eV": 1.67, "below_conduction_band_eV": 2.83}], "formation_energy_with_fermi_level_at_valence_band_top_eV": {"+1": 0.71, "0": 1.89, "-1": 3.56}, "formation_energy_with_fermi_level_in_mid_gap_eV": 1.31, "growth_for_these_energies": {"favours_the_defect": "most", "chemical_potentials_from_elements_at_0_K_eV": {"Sn": -1.53, "Sb": -0.46}, "in_equilibrium_with": ["elemental As", "solid As₂O₃ from the Materials Project", "solid SnO₂ from the Materials Project"]}, "unpaired_electrons": {"+1": 0, "0": 1, "-1": 0}, "capture_of_a_carrier": {"charge_before": 0, "captures": "electron", "zero_phonon_line_eV": 2.83, "relaxation_energy_eV": 0.78, "mean_phonon_energy_meV": 61, "huang_rhys_factor": 12.7, "classical_barrier_to_nonradiative_capture_eV": 1.36, "emission_peak_if_radiative_eV": 2.05, "emission_width_at_300_K_eV": 0.56}}, "ground_state": {"method": "r²SCAN+rVV10", "program": "our DFT code", "energy_above_hull_meV_per_atom": 0, "magnetic_order": "none"}, "notes_on_the_results": {"notes": ["Aligned by the mean electrostatic potential, HSE06's valence-band top lies 0.44 eV below r²SCAN+rVV10's, and its conduction-band bottom 0.31 eV above r²SCAN+rVV10's, whose gap is 3.76 eV with the supercell's settings. These values leave out spin–orbit coupling, which narrows the ground state's gap by 0.03 eV. Unless it is said below, a deep level stays put while those edges move, so its depth changes by that edge's shift.", "The formation energies and levels are from single points in our DFT code with r²SCAN+rVV10, at the same k-point, on the structures that VASP relaxed: the perfect cell's and the defect's at charges of +1, 0 and −1. The elements' energies are our DFT code's too, as the chemical potentials are. The structures, the spins, the orbitals that decide which states count and the relaxation that follows a capture are VASP's. So are r²SCAN's own gap and band edges above, and the energy by which the perfect crystal traps a carrier, which therefore compares only roughly with the energies here.", "At a charge of −1, it has 3 O at 2.13 to 2.19 Å, where Sb had 3 O at 2.00 Å. At a charge of 0, with one unpaired electron and 47% of the atoms' spin on one Sn, it has 3 O at 2.02 to 2.06 Å, where Sb had 3 O at 2.00 Å. At a charge of +1, it has 5 O at 1.98 to 2.23 Å, where Sb had 3 O at 2.00 Å, and lies 0.5 Å off the site, and 2 O atoms have moved 0.7 to 0.8 Å towards the defect's site.", "At a charge of 0 the defect can capture an electron from the conduction-band bottom, which frees 2.83 eV. The atoms then move, by 3.5 amu^½ Å in mass-weighted distance, and give 0.78 eV to phonons, so the emission peaks at 2.05 eV. Of that relaxation, 0.21 eV is the correction for the cell's size, mostly for the ions' polarisation beyond it. The motion and its forces are only those within the cell. By the forces that set off that motion, the phonons' mean energy is 61 meV, and so the Huang–Rhys factor is 13. That makes the band 0.51 eV wide at half its height in the cold, and 0.56 eV at 300 K. The two states' parabolas cross 1.4 eV up, which is the classical barrier to capture without light. Any error in HSE06's gap passes into these energies. Stiff modes rule the phonons' mean energy, so the Huang–Rhys factor is a lower bound. The electron is taken from its band's edge, though by this method it first traps itself in this crystal, by 0.26 eV, which would lower the zero-phonon line by as much. In our tests in GaN, this method's emission peaks were 0.15 to 0.9 eV too low.", "O₂ is taken as no richer than at 1000 K and 1 bar, and all else is at 0 K. With the Fermi level less than 0.94 eV below the conduction-band bottom its energy is below zero, so it would form until it had pushed the Fermi level back.", "Only the nearest neighbours are listed, so longer bonds may be left out. HSE06 often makes so wide a gap too narrow, by a few tenths of an eV or, in the widest, by over 2 eV, so levels may lie further from one edge or both than is given, and one just inside the true gap may be missed. The edges' error also passes into the formation energies of charged states, and of those with a shallow or localised carrier."]}, "run_times": {"this_property": ["Our DFT code, r²SCAN single point (20 atoms, 30 k-points): 13 s on 4 vCPUs (AMD EPYC).", "Our DFT code, r²SCAN single point (20 atoms, 112 k-points): 9 s on 16 vCPUs (AMD EPYC).", "Our DFT code, r²SCAN single point with band energies, 2 runs (20 atoms, 30 k-points): 9 s (bands at 48 k-points) and 10 s (bands at 83 k-points) on 16 vCPUs (AMD EPYC).", "Our DFT code, r²SCAN single point with band energies, 2 runs (20 atoms): 17 s (30 k-points, bands at 20 k-points) and 18 s (72 k-points, bands at 4 k-points) on 4 vCPUs (AMD EPYC).", "Our DFT code, HSE06 single point with band energies (20 atoms, 16 k-points, bands at 3 k-points): 73 s on 16 vCPUs (AMD EPYC).", "Our DFT code, r²SCAN DFPT Γ-point phonons, permittivity and Born charges with their ground state (20 atoms, 30 k-points, further k-points of its own for the field's response): 62 s on 16 vCPUs (AMD EPYC).", "pydefect, finite-size charge corrections, 9 runs: 2 to 3 s each on 4 vCPUs (AMD EPYC), summing to 19 s.", "Our DFT code, r²SCAN+rVV10 single point, 4 runs (80 atoms, 1 k-point): from 36 s to 73 s (spin-polarised) on 4 vCPUs (Intel Xeon), summing to 3.3 min.", "Our DFT code, r²SCAN+rVV10 single point with band energies (20 atoms, 72 k-points, bands at 4 k-points): 33 s on 4 vCPUs (Intel Xeon).", "Its runs, timed or not, include those on the perfect crystal, and any on an element, but not those behind its hull of competing phases."]}}